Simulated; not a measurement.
{"pair": "Ne–Ir", "atomic_numbers": [10, 77], "series": ["Short-range repulsion between Ne and another atom", "Short-range repulsion between Ir and another atom"], "about": "The energy of two neutral atoms as they're pushed together, over that of the separate atoms in the same method. It sets how an ion scatters and slows in plasma etching, sputtering and implantation. Each value is that of the lowest electronic state found with the nuclei at rest. A real collision can be too fast to stay in that state, and can eject electrons, and in a solid the neighbours change the last few eV.", "method": "All-electron calculations in PySCF, spin-unrestricted, with scalar relativity (spin-free X2C), Gaussian nuclei, density fitting and no spin–orbit coupling. The basis is Dyall's uncontracted all-electron triple-zeta one, to which we added even-tempered diffuse functions, and d and f functions in its gaps. It has no counterpoise correction. Of the functionals, r²SCAN is the main one, and only ωB97M-V has a term for dispersion.", "search": "At each distance r²SCAN searched the spins and the numbers of filled σ, π, δ and φ orbitals, in the like double-zeta basis, with real orbitals and the symmetry C2v. It moved one electron at a time, tried the neighbouring distances' configurations and orbitals, and tried opposite spins on the two atoms. The other methods ranked up to twelve of its configurations within 2 eV of its lowest, in that basis. Its own lowest few and each of theirs were then run in the triple-zeta basis, where each method gives its lowest. They all start from r²SCAN's orbitals, so they can miss a state that it puts higher or lacks, as where Hartree–Fock would part the two spins further, or slide into another of the same symmetry. No solution's stability was tested, so one may be a saddle point, and too high. For each free atom, up to eight within 2 eV were run in every method. A d-block atom was also run from every high-spin filling of its s and d orbitals, and of their hybrids. Under about 100 eV, Hartree–Fock then made a like search of its own for the pair, and gives the lower of its two results. MP2 and CCSD(T) weren't run on that search's states.", "correlated_methods": "CCSD(T) is unrestricted MP2 in the triple-zeta basis, plus the difference between CCSD(T) and MP2 in the double-zeta one, without its highest empty orbitals. For the pair it's the lowest over the configurations that are lowest in r²SCAN, ωB97M-V or MP2. A run with an amplitude over 0.6 has broken down, and isn't counted, for the pair or for an atom. CCSD(T) also needs the same Hartree–Fock determinant in both bases. So under 100 eV it isn't given where a jump in the difference between their MP2 correlation energies suggests otherwise, as at about 0.2% of points. MP2 and CCSD(T) correlate the outer 39 of the 87 electrons, and are given only at distances where a gap still lies between those and the rest. In MP2 tests of four heavy pairs that freeze shallow shells, that raised the repulsion by up to 4% at 20 to 110 eV, and by up to 16% at a few eV.", "formulas": "ZBL, Kr–C and Molière aren't calculations of this pair. They're the general screened Coulomb formulas that simulators of sputtering and implantation use, with the last two on Firsov's screening length, as in SDTrimSP's manual (Mutzke et al., report IPP 2019-02).", "numerical_checks": "A sample of 89 pairs was searched again, about twice as widely. Atoms with open d shells are the hardest to search, and there is one such atom in 39 of those pairs, and two in 14. Of the sample's 1845 distances, the second search was over 0.05 eV lower at 5 (at worst by 0.08 eV, for Mg–La at 2.2 Å, or 4% of its energy of 2.11 eV), and the first at 4 (at worst by 0.12 eV, for Br–Zr at 2 Å, or 7.1% of its energy of -1.67 eV). At 24 test geometries of 12 pairs, a much finer grid, exact integrals on the same density, and dropping fewer nearly dependent functions each moved r²SCAN's repulsion by at most 0.004 eV, and at most 0.7%.", "lab_check": "This sort of pair hasn't been checked against measurements, which we have only for pairs of noble gases. Pairs of noble gases missed our check against 26 curves of 14 pairs, which were fitted to the scattering of fast beams between 1954 and 1974, and mostly come from one review (Leonas, Sov. Phys. Usp. 15, 266 (1973)). At the middles of those curves, from 0.4 to 78 eV, r²SCAN's closest approach is off by a mean 5.4% (the mark was 5%, the signed mean is +3.7% and the worst 13%), CCSD(T)'s by 5.4% and the ZBL formula's by 9.7%. In its changes between pairs, of a mean 0.61 Å, r²SCAN is off by 21% (the mark was a third), with the right sign in 219 of the 222 over 0.1 Å.", "doubts": ["All the methods lack spin–orbit coupling, which is strong in Ir. In rough tests of six pairs with W, Pt, Pb or Bi (smeared r²SCAN without spin, in the double-zeta basis), it raised the repulsion by 8 to 48% at 2 to 5 eV, and moved it by up to 5% near 35 eV, and by at most 0.6% over 200 eV. So the last few eV are probably too low, and the free atom's spin needn't be the real one's.", "Some of these results are doubtful; see the notes after them."], "free_atoms_in_r²SCAN": {"Ne": {"spin": 0, "highest_filled_level_eV": -13.97}, "Ir": {"spin": 3, "highest_filled_level_eV": -5.71}}, "energies_eV": [{"distance_Å": 0.25, "r²SCAN": 7368.3, "LDA": 7356.8, "PBE0": 7366.8, "ωB97M-V": 7369.4, "Hartree–Fock": 7371.2, "ZBL": 8049.9, "Kr–C": 7535.3, "Molière": 7587.6}, {"distance_Å": 0.3, "r²SCAN": 4713.6, "LDA": 4704.8, "PBE0": 4712.1, "ωB97M-V": 4713.9, "Hartree–Fock": 4714.3, "MP2": 4709.8, "CCSD(T)": 4711.3, "ZBL": 5219.7, "Kr–C": 4886.8, "Molière": 5110.0}, {"distance_Å": 0.35, "r²SCAN": 3146.4, "LDA": 3138.9, "PBE0": 3145.2, "ωB97M-V": 3146.6, "Hartree–Fock": 3146.8, "MP2": 3142.0, "CCSD(T)": 3143.5, "ZBL": 3532.7, "Kr–C": 3301.4, "Molière": 3600.4}, {"distance_Å": 0.4, "r²SCAN": 2187.6, "LDA": 2180.6, "PBE0": 2186.6, "ωB97M-V": 2187.8, "Hartree–Fock": 2188.6, "MP2": 2183.7, "CCSD(T)": 2185.1, "ZBL": 2472.4, "Kr–C": 2301.4, "Molière": 2618.1}, {"distance_Å": 0.45, "r²SCAN": 1565.6, "LDA": 1559.2, "PBE0": 1564.7, "ωB97M-V": 1565.9, "Hartree–Fock": 1567.2, "MP2": 1562.4, "CCSD(T)": 1563.7, "ZBL": 1777.6, "Kr–C": 1645.3, "Molière": 1947.4}, {"distance_Å": 0.5, "r²SCAN": 1138.2, "LDA": 1132.5, "PBE0": 1137.4, "ωB97M-V": 1138.5, "Hartree–Fock": 1139.8, "MP2": 1135.3, "CCSD(T)": 1136.4, "ZBL": 1306.5, "Kr–C": 1201.1, "Molière": 1472.9}, {"distance_Å": 0.6, "r²SCAN": 619.1, "LDA": 614.7, "PBE0": 618.5, "ωB97M-V": 619.2, "Hartree–Fock": 619.6, "MP2": 616.7, "CCSD(T)": 617.4, "ZBL": 743.3, "Kr–C": 673.3, "Molière": 872.7}, {"distance_Å": 0.7, "r²SCAN": 354.5, "LDA": 350.7, "PBE0": 353.9, "ωB97M-V": 354.3, "Hartree–Fock": 354.9, "MP2": 352.6, "CCSD(T)": 353.0, "ZBL": 445.6, "Kr–C": 397.7, "Molière": 534.1}, {"distance_Å": 0.8, "r²SCAN": 213.9, "LDA": 210.3, "PBE0": 213.5, "ωB97M-V": 213.8, "Hartree–Fock": 215.7, "MP2": 213.0, "CCSD(T)": 213.3, "ZBL": 277.6, "Kr–C": 244.2, "Molière": 334.2}, {"distance_Å": 0.9, "r²SCAN": 133.2, "LDA": 130.0, "PBE0": 133.0, "ωB97M-V": 133.3, "Hartree–Fock": 135.5, "MP2": 133.0, "CCSD(T)": 133.3, "ZBL": 178.3, "Kr–C": 154.4, "Molière": 212.5}, {"distance_Å": 1.0, "r²SCAN": 83.73, "LDA": 80.86, "PBE0": 83.62, "ωB97M-V": 84.02, "Hartree–Fock": 86.71, "MP2": 84.05, "CCSD(T)": 84.26, "ZBL": 117.3, "Kr–C": 99.8, "Molière": 136.9}, {"distance_Å": 1.1, "r²SCAN": 52.43, "LDA": 49.95, "PBE0": 52.39, "ωB97M-V": 52.78, "Hartree–Fock": 55.48, "MP2": 52.07, "CCSD(T)": 52.79, "ZBL": 78.84, "Kr–C": 65.59, "Molière": 89.07}, {"distance_Å": 1.2, "r²SCAN": 32.67, "LDA": 30.55, "PBE0": 32.68, "ωB97M-V": 33.02, "Hartree–Fock": 35.42, "MP2": 32.41, "CCSD(T)": 33.01, "ZBL": 53.97, "Kr–C": 43.67, "Molière": 58.44}, {"distance_Å": 1.3, "r²SCAN": 20.38, "LDA": 18.56, "PBE0": 20.43, "ωB97M-V": 20.69, "Hartree–Fock": 22.83, "MP2": 20.18, "CCSD(T)": 20.67, "ZBL": 37.57, "Kr–C": 29.38, "Molière": 38.61}, {"distance_Å": 1.4, "r²SCAN": 12.85, "LDA": 11.3, "PBE0": 12.94, "ωB97M-V": 13.12, "Hartree–Fock": 15.03, "MP2": 12.71, "CCSD(T)": 13.1, "ZBL": 26.55, "Kr–C": 19.92, "Molière": 25.66}, {"distance_Å": 1.5, "r²SCAN": 8.089, "LDA": 6.783, "PBE0": 8.178, "ωB97M-V": 8.231, "Hartree–Fock": 9.882, "MP2": 8.124, "CCSD(T)": 8.304, "ZBL": 19.03, "Kr–C": 13.6, "Molière": 17.14}, {"distance_Å": 1.6, "r²SCAN": 5.134, "LDA": 3.986, "PBE0": 5.234, "ωB97M-V": 5.222, "Hartree–Fock": 6.756, "MP2": 5.289, "CCSD(T)": 5.338, "ZBL": 13.82, "Kr–C": 9.33, "Molière": 11.5}, {"distance_Å": 1.8, "r²SCAN": 2.411, "LDA": 1.523, "PBE0": 2.518, "ωB97M-V": 2.407, "Hartree–Fock": 3.428, "MP2": 2.713, "CCSD(T)": 2.643, "ZBL": 7.542, "Kr–C": 4.452, "Molière": 5.237}, {"distance_Å": 2.0, "r²SCAN": 1.079, "LDA": 0.736, "PBE0": 1.262, "ωB97M-V": 1.286, "Hartree–Fock": 1.817, "MP2": 1.265, "CCSD(T)": 1.37, "ZBL": 4.281, "Kr–C": 2.154, "Molière": 2.414}, {"distance_Å": 2.2, "r²SCAN": 0.467, "LDA": 0.227, "PBE0": 0.619, "ωB97M-V": 0.655, "Hartree–Fock": 1.06, "MP2": 0.737, "CCSD(T)": 0.747, "ZBL": 2.508, "Kr–C": 1.053, "Molière": 1.124}, {"distance_Å": 2.4, "r²SCAN": 0.202, "LDA": 0.032, "PBE0": 0.301, "ωB97M-V": 0.379, "Hartree–Fock": 0.668, "MP2": 0.364, "CCSD(T)": 0.454, "ZBL": 1.506, "Kr–C": 0.519, "Molière": 0.528}, {"distance_Å": 2.6, "r²SCAN": 0.084, "LDA": -0.037, "PBE0": 0.145, "ωB97M-V": 0.229, "Hartree–Fock": 0.408, "MP2": 0.213, "CCSD(T)": 0.253, "ZBL": 0.922, "Kr–C": 0.258, "Molière": 0.25}, {"distance_Å": 2.8, "r²SCAN": 0.032, "LDA": -0.056, "PBE0": 0.068, "ωB97M-V": 0.118, "Hartree–Fock": 0.248, "MP2": 0.128, "CCSD(T)": 0.134, "ZBL": 0.573, "Kr–C": 0.129, "Molière": 0.119}], "closest_approach": {"about": "The turning point of a head-on collision with that energy in the centre-of-mass frame, by interpolating each method's energies.", "values": [{"energy_eV": 1, "distance_Å": {"r²SCAN": 2.019, "LDA": 1.919, "PBE0": 2.066, "ωB97M-V": 2.074, "Hartree–Fock": 2.224, "MP2": 2.085, "CCSD(T)": 2.1, "ZBL": 2.567, "Kr–C": 2.214, "Molière": 2.231}, "formulas'_errors_in_%_of_r²SCAN's_distance": {"ZBL": 27.1, "Kr–C": 9.7, "Molière": 10.5}, "of_the_methods_but_Hartree–Fock": {"spread_in_%_of_r²SCAN's_distance": 9.0, "against_ZBL": "all stop the atoms closer together"}}, {"energy_eV": 3, "distance_Å": {"r²SCAN": 1.742, "LDA": 1.656, "PBE0": 1.75, "ωB97M-V": 1.739, "Hartree–Fock": 1.841, "MP2": 1.771, "CCSD(T)": 1.762, "ZBL": 2.132, "Kr–C": 1.908, "Molière": 1.944}, "formulas'_errors_in_%_of_r²SCAN's_distance": {"ZBL": 22.4, "Kr–C": 9.6, "Molière": 11.6}, "of_the_methods_but_Hartree–Fock": {"spread_in_%_of_r²SCAN's_distance": 6.6, "against_ZBL": "all stop the atoms closer together"}}, {"energy_eV": 10, "distance_Å": {"r²SCAN": 1.454, "LDA": 1.424, "PBE0": 1.456, "ωB97M-V": 1.458, "Hartree–Fock": 1.497, "MP2": 1.453, "CCSD(T)": 1.459, "ZBL": 1.705, "Kr–C": 1.581, "Molière": 1.635}, "formulas'_errors_in_%_of_r²SCAN's_distance": {"ZBL": 17.3, "Kr–C": 8.8, "Molière": 12.5}, "of_the_methods_but_Hartree–Fock": {"spread_in_%_of_r²SCAN's_distance": 2.4, "against_ZBL": "all stop the atoms closer together"}}, {"energy_eV": 30, "distance_Å": {"r²SCAN": 1.218, "LDA": 1.204, "PBE0": 1.218, "ωB97M-V": 1.22, "Hartree–Fock": 1.237, "MP2": 1.216, "CCSD(T)": 1.22, "ZBL": 1.364, "Kr–C": 1.295, "Molière": 1.362}, "formulas'_errors_in_%_of_r²SCAN's_distance": {"ZBL": 12.0, "Kr–C": 6.3, "Molière": 11.8}, "of_the_methods_but_Hartree–Fock": {"spread_in_%_of_r²SCAN's_distance": 1.4, "against_ZBL": "all stop the atoms closer together"}}, {"energy_eV": 100, "distance_Å": {"r²SCAN": 0.962, "LDA": 0.955, "PBE0": 0.961, "ωB97M-V": 0.962, "Hartree–Fock": 0.968, "MP2": 0.962, "CCSD(T)": 0.963, "ZBL": 1.04, "Kr–C": 1.0, "Molière": 1.073}, "formulas'_errors_in_%_of_r²SCAN's_distance": {"ZBL": 8.1, "Kr–C": 3.9, "Molière": 11.6}, "of_the_methods_but_Hartree–Fock": {"spread_in_%_of_r²SCAN's_distance": 0.8, "against_ZBL": "all stop the atoms closer together"}}, {"energy_eV": 300, "distance_Å": {"r²SCAN": 0.732, "LDA": 0.73, "PBE0": 0.732, "ωB97M-V": 0.732, "Hartree–Fock": 0.733, "MP2": 0.731, "CCSD(T)": 0.731, "ZBL": 0.783, "Kr–C": 0.757, "Molière": 0.824}, "formulas'_errors_in_%_of_r²SCAN's_distance": {"ZBL": 7.0, "Kr–C": 3.4, "Molière": 12.5}, "of_the_methods_but_Hartree–Fock": {"spread_in_%_of_r²SCAN's_distance": 0.3, "against_ZBL": "all stop the atoms closer together"}}, {"energy_eV": 1000, "distance_Å": {"r²SCAN": 0.521, "LDA": 0.52, "PBE0": 0.52, "ωB97M-V": 0.521, "Hartree–Fock": 0.521, "MP2": 0.52, "CCSD(T)": 0.52, "ZBL": 0.546, "Kr–C": 0.531, "Molière": 0.573}, "formulas'_errors_in_%_of_r²SCAN's_distance": {"ZBL": 4.9, "Kr–C": 1.9, "Molière": 10.1}, "of_the_methods_but_Hartree–Fock": {"spread_in_%_of_r²SCAN's_distance": 0.2, "against_ZBL": "all stop the atoms closer together"}}, {"energy_eV": 3000, "distance_Å": {"r²SCAN": 0.3563, "LDA": 0.356, "PBE0": 0.3562, "ωB97M-V": 0.3563, "Hartree–Fock": 0.3563, "MP2": 0.3561, "CCSD(T)": 0.3562, "ZBL": 0.3724, "Kr–C": 0.3629, "Molière": 0.3781}, "formulas'_errors_in_%_of_r²SCAN's_distance": {"ZBL": 4.5, "Kr–C": 1.9, "Molière": 6.1}, "of_the_methods_but_Hartree–Fock": {"spread_in_%_of_r²SCAN's_distance": 0.1, "against_ZBL": "all stop the atoms closer together"}}]}, "momentum_transfer_cross_section": {"about": "The classical scattering integral of 1 − cos θ over the impact area, at that energy in the centre-of-mass frame, by our own quadrature. A calculated curve counts only where it's positive, so the pair's attraction is left out. The nuclear stopping is the energy that the moving atom loses to one at rest, integrated over the impact area, and so is that area times half its loss in a head-on collision. It's for the elements' mean masses, and leaves out electronic stopping.", "values": [{"energy_eV": 100, "area_Å²": {"r²SCAN": 3.37, "LDA": 3.33, "PBE0": 3.37, "ωB97M-V": 3.38, "Hartree–Fock": 3.43, "MP2": 3.37, "CCSD(T)": 3.38, "ZBL": 4.01, "Kr–C": 3.69, "Molière": 4.19}, "formulas'_errors_in_%_of_r²SCAN's_area": {"ZBL": 18.9, "Kr–C": 9.4, "Molière": 24.3}, "nuclear_stopping": {"Ne on Ir": {"energy_in_the_laboratory_eV": 110, "eV_Å²": {"r²SCAN": 64.1, "ZBL": 76.2}}, "Ir on Ne": {"energy_in_the_laboratory_eV": 1053, "eV_Å²": {"r²SCAN": 611.0, "ZBL": 726.0}}}}, {"energy_eV": 300, "area_Å²": {"r²SCAN": 2.05, "LDA": 2.03, "PBE0": 2.04, "ωB97M-V": 2.05, "Hartree–Fock": 2.05, "MP2": 2.04, "CCSD(T)": 2.04, "ZBL": 2.35, "Kr–C": 2.19, "Molière": 2.57}, "formulas'_errors_in_%_of_r²SCAN's_area": {"ZBL": 14.7, "Kr–C": 7.0, "Molière": 25.6}, "nuclear_stopping": {"Ne on Ir": {"energy_in_the_laboratory_eV": 331, "eV_Å²": {"r²SCAN": 117.0, "ZBL": 134.0}}, "Ir on Ne": {"energy_in_the_laboratory_eV": 3158, "eV_Å²": {"r²SCAN": 1110.0, "ZBL": 1270.0}}}}, {"energy_eV": 1000, "area_Å²": {"r²SCAN": 1.07, "LDA": 1.06, "PBE0": 1.07, "ωB97M-V": 1.07, "Hartree–Fock": 1.07, "MP2": 1.06, "CCSD(T)": 1.07, "ZBL": 1.19, "Kr–C": 1.12, "Molière": 1.33}, "formulas'_errors_in_%_of_r²SCAN's_area": {"ZBL": 11.6, "Kr–C": 5.1, "Molière": 24.4}, "nuclear_stopping": {"Ne on Ir": {"energy_in_the_laboratory_eV": 1105, "eV_Å²": {"r²SCAN": 203.0, "ZBL": 226.0}}, "Ir on Ne": {"energy_in_the_laboratory_eV": 10525, "eV_Å²": {"r²SCAN": 1930.0, "ZBL": 2160.0}}}}, {"energy_eV": 3000, "area_Å²": {"r²SCAN": 0.532, "LDA": 0.531, "PBE0": 0.532, "ωB97M-V": 0.532, "Hartree–Fock": 0.532, "MP2": 0.532, "CCSD(T)": 0.532, "ZBL": 0.582, "Kr–C": 0.552, "Molière": 0.624}, "formulas'_errors_in_%_of_r²SCAN's_area": {"ZBL": 9.2, "Kr–C": 3.6, "Molière": 17.2}, "nuclear_stopping": {"Ne on Ir": {"energy_in_the_laboratory_eV": 3315, "eV_Å²": {"r²SCAN": 304.0, "ZBL": 332.0}}, "Ir on Ne": {"energy_in_the_laboratory_eV": 31576, "eV_Å²": {"r²SCAN": 2890.0, "ZBL": 3160.0}}}}]}, "electronic_states": {"about": "In r²SCAN. The screening is the energy as a share of the bare nuclei's repulsion. The spin is the excess of electrons with one spin over those with the other, or 2S. Where S² is well over S(S + 1), the determinant mixes several spin states, and its spin needn't be the true ground state's. Other methods' spins are given where their lowest configuration's differs. A dipole is positive if the second atom's end is. The next configuration's energy is over the lowest's, and is given only where one that was run lies within 1 eV. It has to differ in its numbers of σ, π, δ or φ electrons, or of doubly filled orbitals.", "values": [{"distance_Å": 0.25, "screening": 0.166, "electrons": "31 σ, 36 π, 16 δ, 4 φ", "spin": 1, "S²": 0.76, "highest_filled_level_eV": -5.08, "dipole_D": 1.61, "starts_tried": 5}, {"distance_Å": 0.3, "screening": 0.128, "electrons": "32 σ, 35 π, 16 δ, 4 φ", "spin": 1, "S²": 0.76, "highest_filled_level_eV": -6.05, "dipole_D": 0.83, "next_configuration_eV": 0.6, "starts_tried": 6}, {"distance_Å": 0.35, "screening": 0.0993, "electrons": "32 σ, 35 π, 16 δ, 4 φ", "spin": 1, "S²": 0.76, "highest_filled_level_eV": -6.06, "dipole_D": 0.33, "next_configuration_eV": 0.47, "starts_tried": 6}, {"distance_Å": 0.4, "screening": 0.0789, "electrons": "32 σ, 35 π, 16 δ, 4 φ", "spin": 1, "S²": 0.76, "highest_filled_level_eV": -6.06, "dipole_D": -0.41, "next_configuration_eV": 0.23, "starts_tried": 6}, {"distance_Å": 0.45, "screening": 0.0635, "electrons": "32 σ, 35 π, 16 δ, 4 φ", "spin": 1, "S²": 0.76, "highest_filled_level_eV": -5.92, "dipole_D": -1.82, "next_configuration_eV": 0.25, "starts_tried": 9}, {"distance_Å": 0.5, "screening": 0.0513, "electrons": "32 σ, 35 π, 16 δ, 4 φ", "spin": 1, "S²": 0.76, "highest_filled_level_eV": -5.55, "dipole_D": -2.18, "starts_tried": 12}, {"distance_Å": 0.6, "screening": 0.0335, "electrons": "32 σ, 35 π, 16 δ, 4 φ", "spin": 1, "S²": 0.77, "highest_filled_level_eV": -4.83, "dipole_D": -0.52, "spin_in_other_methods": {"Hartree–Fock": 3}, "next_configuration_eV": 0.4, "starts_tried": 12}, {"distance_Å": 0.7, "screening": 0.0224, "electrons": "32 σ, 35 π, 16 δ, 4 φ", "spin": 1, "S²": 0.77, "highest_filled_level_eV": -4.64, "dipole_D": -1.0, "spin_in_other_methods": {"Hartree–Fock": 3}, "next_configuration_eV": 0.44, "starts_tried": 12}, {"distance_Å": 0.8, "screening": 0.0154, "electrons": "32 σ, 35 π, 16 δ, 4 φ", "spin": 1, "S²": 0.93, "highest_filled_level_eV": -4.23, "dipole_D": -2.58, "next_configuration_eV": 0.63, "starts_tried": 13}, {"distance_Å": 0.9, "screening": 0.0108, "electrons": "32 σ, 35 π, 16 δ, 4 φ", "spin": 1, "S²": 1.05, "highest_filled_level_eV": -3.46, "dipole_D": -3.53, "next_configuration_eV": 0.75, "starts_tried": 12}, {"distance_Å": 1.0, "screening": 0.00755, "electrons": "32 σ, 35 π, 16 δ, 4 φ", "spin": 1, "S²": 0.79, "highest_filled_level_eV": -2.93, "dipole_D": -4.36, "starts_tried": 13}, {"distance_Å": 1.1, "screening": 0.0052, "electrons": "32 σ, 35 π, 16 δ, 4 φ", "spin": 1, "S²": 0.76, "highest_filled_level_eV": -3.04, "dipole_D": -4.03, "starts_tried": 14}, {"distance_Å": 1.2, "screening": 0.00354, "electrons": "32 σ, 35 π, 16 δ, 4 φ", "spin": 1, "S²": 0.76, "highest_filled_level_eV": -3.59, "dipole_D": -3.32, "starts_tried": 13}, {"distance_Å": 1.3, "screening": 0.00239, "electrons": "32 σ, 35 π, 16 δ, 4 φ", "spin": 1, "S²": 0.76, "highest_filled_level_eV": -4.16, "dipole_D": -2.72, "next_configuration_eV": 0.84, "starts_tried": 14}, {"distance_Å": 1.4, "screening": 0.00162, "electrons": "32 σ, 35 π, 16 δ, 4 φ", "spin": 1, "S²": 0.77, "highest_filled_level_eV": -4.62, "dipole_D": -2.28, "next_configuration_eV": 0.2, "starts_tried": 18}, {"distance_Å": 1.5, "screening": 0.00109, "electrons": "32 σ, 36 π, 15 δ, 4 φ", "spin": 1, "S²": 0.77, "highest_filled_level_eV": -4.82, "dipole_D": -2.12, "next_configuration_eV": 0.22, "starts_tried": 18}, {"distance_Å": 1.6, "screening": 0.000741, "electrons": "32 σ, 36 π, 15 δ, 4 φ", "spin": 1, "S²": 0.78, "highest_filled_level_eV": -5.03, "dipole_D": -1.83, "next_configuration_eV": 0.45, "starts_tried": 15}, {"distance_Å": 1.8, "screening": 0.000391, "electrons": "32 σ, 36 π, 15 δ, 4 φ", "spin": 1, "S²": 0.95, "highest_filled_level_eV": -4.98, "dipole_D": -1.59, "spin_in_other_methods": {"Hartree–Fock": 3, "MP2": 3}, "next_configuration_eV": 0.13, "starts_tried": 19}, {"distance_Å": 2.0, "screening": 0.000195, "electrons": "33 σ, 35 π, 15 δ, 4 φ", "spin": 3, "S²": 3.76, "highest_filled_level_eV": -5.28, "dipole_D": -2.01, "next_configuration_eV": 0.15, "starts_tried": 21}, {"distance_Å": 2.2, "screening": 9.27e-05, "electrons": "33 σ, 35 π, 15 δ, 4 φ", "spin": 3, "S²": 3.75, "highest_filled_level_eV": -5.23, "dipole_D": -1.45, "next_configuration_eV": 0.09, "starts_tried": 23}, {"distance_Å": 2.4, "screening": 4.37e-05, "electrons": "33 σ, 35 π, 15 δ, 4 φ", "spin": 3, "S²": 3.75, "highest_filled_level_eV": -5.22, "dipole_D": -1.01, "next_configuration_eV": 0.06, "starts_tried": 24}, {"distance_Å": 2.6, "screening": 1.98e-05, "electrons": "33 σ, 35 π, 15 δ, 4 φ", "spin": 3, "S²": 3.75, "highest_filled_level_eV": -5.21, "dipole_D": -0.68, "next_configuration_eV": 0.04, "starts_tried": 22}, {"distance_Å": 2.8, "screening": 8.11e-06, "electrons": "33 σ, 35 π, 15 δ, 4 φ", "spin": 3, "S²": 3.75, "highest_filled_level_eV": -5.21, "dipole_D": -0.45, "next_configuration_eV": 0.04, "starts_tried": 22}]}, "convergence_with_the_basis": [{"distance_Å": 0.35, "r²SCAN_eV": {"double_zeta": 3174.4, "triple_zeta": 3146.4, "quadruple_zeta": 3143.2}, "triple_over_quadruple_in_%": 0.1}, {"distance_Å": 0.7, "r²SCAN_eV": {"double_zeta": 361.1, "triple_zeta": 354.5, "quadruple_zeta": 353.5}, "triple_over_quadruple_in_%": 0.3}, {"distance_Å": 1.2, "r²SCAN_eV": {"double_zeta": 33.31, "triple_zeta": 32.67, "quadruple_zeta": 32.55}, "triple_over_quadruple_in_%": 0.4}, {"distance_Å": 1.8, "r²SCAN_eV": {"double_zeta": 2.472, "triple_zeta": 2.411, "quadruple_zeta": 2.407}, "triple_over_quadruple_in_%": 0.2}], "against_VASP": {"about": "How close VASP's PAW files can come. These are other runs than those above: r²SCAN without spin and with Fermi smearing of 0.3 eV, for the pair and its atoms, so that both codes treat spin and occupations alike. The values are free energies. VASP had its PBE-made files, a cubic box of 11 Å and the stated cutoff. Its error is against PySCF with all electrons, and includes those of its frozen cores, its overlapping spheres, its cutoff and its box, and that of PySCF's basis. The box's reached 3.5% in tests with Cs, at 3 eV. VASP's error is given as a percentage only where the all-electron repulsion is over 3 eV. A null is a run that didn't converge or finish, as VASP's may not where its spheres overlap far.", "values": [{"distance_Å": 0.9, "all_electrons_eV": 132.3, "VASP_eV": {"Ne and Ir at 400 eV": 107.7, "Ne_GW and Ir_sv_GW at 900 eV": 161.8}, "error_in_%": {"Ne and Ir at 400 eV": -18.6, "Ne_GW and Ir_sv_GW at 900 eV": 22.3}}, {"distance_Å": 1.0, "all_electrons_eV": 82.91, "VASP_eV": {"Ne and Ir at 400 eV": 67.22, "Ne_GW and Ir_sv_GW at 900 eV": 97.44}, "error_in_%": {"Ne and Ir at 400 eV": -18.9, "Ne_GW and Ir_sv_GW at 900 eV": 17.5}}, {"distance_Å": 1.1, "all_electrons_eV": 51.63, "VASP_eV": {"Ne and Ir at 400 eV": 42.34, "Ne_GW and Ir_sv_GW at 900 eV": 58.11}, "error_in_%": {"Ne and Ir at 400 eV": -18.0, "Ne_GW and Ir_sv_GW at 900 eV": 12.5}}, {"distance_Å": 1.2, "all_electrons_eV": 31.89, "VASP_eV": {"Ne and Ir at 400 eV": 27.01, "Ne_GW and Ir_sv_GW at 900 eV": 34.48}, "error_in_%": {"Ne and Ir at 400 eV": -15.3, "Ne_GW and Ir_sv_GW at 900 eV": 8.1}}, {"distance_Å": 1.3, "all_electrons_eV": 19.58, "VASP_eV": {"Ne and Ir at 400 eV": 17.39, "Ne_GW and Ir_sv_GW at 900 eV": 20.53}, "error_in_%": {"Ne and Ir at 400 eV": -11.2, "Ne_GW and Ir_sv_GW at 900 eV": 4.9}}, {"distance_Å": 1.4, "all_electrons_eV": 11.94, "VASP_eV": {"Ne and Ir at 400 eV": 11.16, "Ne_GW and Ir_sv_GW at 900 eV": 12.3}, "error_in_%": {"Ne and Ir at 400 eV": -6.5, "Ne_GW and Ir_sv_GW at 900 eV": 3.1}}, {"distance_Å": 1.5, "all_electrons_eV": 7.231, "VASP_eV": {"Ne and Ir at 400 eV": 7.091, "Ne_GW and Ir_sv_GW at 900 eV": 7.402}, "error_in_%": {"Ne and Ir at 400 eV": -1.9, "Ne_GW and Ir_sv_GW at 900 eV": 2.4}}, {"distance_Å": 1.6, "all_electrons_eV": 4.386, "VASP_eV": {"Ne and Ir at 400 eV": 4.457, "Ne_GW and Ir_sv_GW at 900 eV": 4.478}, "error_in_%": {"Ne and Ir at 400 eV": 1.6, "Ne_GW and Ir_sv_GW at 900 eV": 2.1}}, {"distance_Å": 1.8, "all_electrons_eV": 1.738, "VASP_eV": {"Ne and Ir at 400 eV": 1.819, "Ne_GW and Ir_sv_GW at 900 eV": 1.76}}, {"distance_Å": 2.0, "all_electrons_eV": 0.827, "VASP_eV": {"Ne and Ir at 400 eV": 0.862, "Ne_GW and Ir_sv_GW at 900 eV": 0.833}}, {"distance_Å": 2.2, "all_electrons_eV": 0.447, "VASP_eV": {"Ne and Ir at 400 eV": 0.464, "Ne_GW and Ir_sv_GW at 900 eV": 0.45}}]}, "notes_on_the_results": {"doubts": ["At 0.9, 1, 2.2 Å a coupled-cluster amplitude is over 0.25, so one determinant describes the pair poorly, and MP2 and CCSD(T) are less sure there."]}, "run_times": ["a free atom's levels in PySCF, in r²SCAN and then Hartree–Fock, to choose its frozen core, 2 runs (1 atoms): 2 to 10 s each on 16 vCPUs (AMD EPYC).", "all-electron runs of a free atom in PySCF: a search of its configurations in r²SCAN, and then LDA, PBE0, ωB97M-V, Hartree–Fock, MP2 and CCSD(T), 2 runs (1 atoms): 15 to 357 s each on 16 vCPUs (AMD EPYC).", "all-electron runs of the pair at each distance in PySCF: a search of its configurations in r²SCAN, and then LDA, PBE0, ωB97M-V, Hartree–Fock, MP2 and CCSD(T) (2 atoms): 3,612 s on 32 vCPUs (AMD EPYC).", "a search of the pair's configurations, in all-electron Hartree–Fock in PySCF (2 atoms): 4,228 s on 16 vCPUs (Intel Xeon).", "all-electron runs of a free atom in PySCF, from each high-spin filling of its s and d orbitals: r²SCAN, LDA, PBE0, ωB97M-V, Hartree–Fock, MP2 and CCSD(T) (1 atoms): 958 s on 16 vCPUs (AMD EPYC).", "all-electron r²SCAN single points without spin in PySCF, of the pair and its atoms (2 atoms): 121 s on 16 vCPUs (AMD EPYC)."]}